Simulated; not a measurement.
{"formula": "FeSe2O5", "space_group": "C2/c", "property": "refractive index and optical absorption", "method": {"name": "r²SCAN+U by independent particles, moved to HSE06's gap, without excitons, local fields, phonons or spin–orbit coupling", "program": "dft", "known_error": "We have no test on magnets, and in our tests on 54 other crystals with direct gaps over 1.2 eV, it missed the refractive index measured below the gap by 3% on average."}, "notes": ["In a magnet one shift for all transitions is crude, and those within an ion's own shell, which colour many such crystals, are missing.", "The onsets share the error of HSE06's gap. In our tests on 44 magnetic insulators of 3d metals, HSE06 missed the measured gap, mostly an edge of absorption, by 0.7 eV on average, and was usually too wide.", "The remaining notes are on the crystal's structure and ground state.", "In our tests on oxides, the gap in r²SCAN with a U missed measured ones by 0.5 eV on average, and was about as often too wide as too narrow.", "r²SCAN+U can choose the wrong magnetic order, or give one to a crystal that really has none."], "caution": "Some of these results are doubtful; see the notes after them.", "structure": {"cell": {"a": 7.942, "b": 10.76, "c": 5.896, "beta": 118.52}, "sites": [["Fe", "4e", 0, 0.0759, 0.25], ["Se", "8f", 0.1489, 0.3561, 0.1236], ["O", "4e", 0, 0.4234, 0.25], ["O", "8f", 0.1484, 0.0686, 0.6702], ["O", "8f", 0.188, 0.2113, 0.235]], "relaxed_in": "r²SCAN+U (U = 2.5 eV on Fe)", "starting_structure": "a guess, made by putting other elements into another crystal's structure, and relaxing or resizing it with learned potentials"}, "values": {"refractive_index_at_long_wavelengths": 1.99, "electronic_permittivity": 3.97, "refractive_index_at_589_nm": 2.06, "refractive_index_at_589_nm_by_polarisation": {"perpendicular to the ab plane": 1.88, "along b": 2.11, "along a": 2.17}, "birefringence_at_long_wavelengths": 0.251, "birefringence_at_589_nm": 0.287, "abbe_number": 18, "onset_of_direct_absorption_at_1_per_μm_eV": 2.85, "onset_above_band_gap_eV": 0.12, "onset_of_direct_absorption_at_10_per_μm_eV": 4.33, "direct_absorption_at_589_nm_per_μm": 0, "efficiency_of_an_ideal_solar_cell_0.5_μm_thick_by_direct_absorption_percent": 4.6}, "ground_state": {"method": "r²SCAN+U", "program": "dft", "energy_above_hull_meV_per_atom": 40, "magnetic_order": "antiferromagnetic"}, "notes_on_the_results": {"notes": ["Every transition is moved up by 0.53 eV, which makes the least direct gap 2.81 eV, as in HSE06. The band gap in HSE06 is 2.73 eV, and without phonons nothing is absorbed between the two.", "The transition across r²SCAN+U's least direct gap is weak: its Kane energy 2|p|²/m is 0.01 eV, as a mean over polarisations. The first transition at that point whose mean Kane energy is 1 eV or more lies 2.52 eV higher.", "Some polarisation reaches 1 per μm at 2.83 eV, but from 3.53 to 3.85 eV none does, and only at 4.31 eV do they all. The first polarisation lies along b and the last perpendicular to the ab plane, 90° apart. In between, the strongest absorption falls back to 0.01 per μm, at 3.64 eV.", "Up to 10 eV, the mean ε₂, smoothed by 0.1 eV, has peaks of 0.36 at 3.0 eV, 2.1 at 4.8 eV, 3.8 at 5.9 eV and 4.3 at 7.1 eV.", "Sunlight (AM1.5G) offers 3.8 mA/cm² above the band gap of 2.73 eV, of which a film 500 nm thick on a mirror, with no reflection at its front, absorbs 2.1 by direct transitions. With only the radiative loss of a perfect absorber with that gap, a film's efficiency would be 4.6%.", "A weaker band lies below the main absorption, and the onset at 1 per μm may be either's."]}, "run_times": {"this_property": ["HSE06 single point with band energies (32 atoms, 18 k-points, bands at 8 k-points, spin-polarised): 92 s on 16 vCPUs (Intel Xeon).", "r²SCAN+U single point with independent-particle optics (32 atoms, 90 k-points, 271 bands, k·p interpolation between the k-points, spin-polarised): 2.3 min on 16 vCPUs (AMD EPYC).", "r²SCAN+U single point with independent-particle optics (32 atoms, 90 k-points, 1 k-point for the optics, 66 empty bands, spin-polarised): 72 s on 16 vCPUs (AMD EPYC).", "Together these used 81 vCPU-minutes."]}}